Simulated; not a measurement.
{"formula": "Na2FeO3", "space_group": "P-1", "property": "magnetic ground state among collinear orders", "method": {"name": "r²SCAN+U (U = 2.5 eV on Fe)", "program": "dft", "known_error": "On oxides and halides with a U in our tests, it told rightly whether a magnet has a net moment or is an antiferromagnet in 158 of 184, missed measured ordered moments by 0.3 μB on average, and gave an order to 10 of 11 that really have none. Its competing phases and elements may have used any of our builds. Put on one zero, their energies agreed within 0.13 meV per atom in nine of ten, but about one magnetic run in fifty ended in another state."}, "notes": ["The moments are spins alone, and a site's is that within a sphere whose radius is about 0.4 of its atom's shortest bond.", "A label such as O1 counts that element's sites, in the structure's order.", "In our tests on oxides, the gap in r²SCAN with a U missed measured ones by 0.5 eV on average, and was about as often too wide as too narrow."], "caution": "Some of these results are doubtful; see the notes after them.", "values": {"magnetic_order": "antiferromagnetic", "kind_of_order_is_decided_in_this_method": true, "net_moment_μB_per_formula_unit": 0.0, "site_moments_μB": {"Fe": [3.28, -3.28], "O1": [0.04, -0.04]}, "list_of_orders": [{"order": "the ground state's order (spins opposed in all of the Fe–Fe pairs at 3.02 Å, all at 3.07 Å, all at 3.11 Å, all at 5.56 Å and none at 5.59 Å)", "energy_meV_per_magnetic_atom": -60}, {"order": "spins opposed in all of the Fe–Fe pairs at 3.02 Å, all at 3.07 Å, all at 3.11 Å, none at 5.56 Å and all at 5.59 Å", "energy_meV_per_magnetic_atom": -60}, {"order": "spins opposed in all of the Fe–Fe pairs at 3.02 Å, all at 3.07 Å, none at 3.11 Å, none at 5.56 Å and all at 5.59 Å", "energy_meV_per_magnetic_atom": -46}, {"order": "spins opposed in all of the Fe–Fe pairs at 3.02 Å, all at 3.07 Å, none at 3.11 Å, all at 5.56 Å and none at 5.59 Å", "energy_meV_per_magnetic_atom": -46}, {"order": "parallel spins", "energy_meV_per_magnetic_atom": 0}]}, "structure": {"cell": {"a": 5.231, "b": 5.238, "c": 5.572, "alpha": 80.12, "beta": 72.07, "gamma": 63.28}, "sites": [["Na", "1a", 0, 0, 0], ["Na", "1f", 0.5, 0, 0.5], ["Na", "2i", 0.1589, 0.6849, 0.4923], ["Fe", "2i", 0.3291, 0.3337, 0.0013], ["O", "2i", 0.1058, 0.3564, 0.7935], ["O", "2i", 0.2807, 0.0345, 0.2081], ["O", "2i", 0.4524, 0.6169, 0.8013]], "relaxed_in": "r²SCAN+U (U = 2.5 eV on Fe)", "starting_structure": "a calculated one from the Materials Project"}, "ground_state": {"method": "r²SCAN+U", "program": "dft", "energy_above_hull_meV_per_atom": 20}, "notes_on_the_results": {"notes": ["By their coarse meshes of k-points, the list's energies can be several meV off.", "The crystal lies 20 meV per atom above another structure of this formula, one from our own calculations in space group C2/c.", "Spins are opposed in all of the Fe–Fe pairs at 3.00 Å and in all at 3.08 Å. The spins form alternating (010) layers, 1.6 to 3.1 Å apart.", "This is the lowest state found from 17 collinear starts. The list's distances and energies, per Fe, are from rougher runs with fewer k-points, on the structure relaxed from parallel spins. With the two compared states relaxed and with the full k-points, this state lies 65 meV per Fe below parallel spins. The list leaves out further states, from −45 up.", "The electrons with a U may settle in several states, and this is the lowest that a search found in this cell."]}}